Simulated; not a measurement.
{"formula": "BaAgCuBr5", "space_group": "C2/c", "property": "Bader charges", "method": {"name": "r²SCAN+U+rVV10 (U = 3 eV on Cu), with Bader's analysis of the density", "program": "our DFT code", "known_error": "In our tests on over 100 crystals, our DFT code's and VASP's mean charges of an element differed by 0.01 e in the median, and by about 0.3 e at most, in perchlorates, where our DFT code's match a calculation with all the electrons."}, "notes": ["Sites are numbered by element in the order of the structure's list, and are given only where an element's atoms differ by 0.05 e or more.", "A Bader charge is not an oxidation state: in a salt it's usually smaller, and in an alloy it also counts how the atoms share the space.", "Our own script averages the atoms' charges, and gives any maximum of the density on a bond between two like atoms of a non-metal or metalloid to those atoms.", "Electrons between the atoms, as in an electride, count as an atom's unless the density has a maximum there.", "The remaining notes are on the crystal's structure and ground state.", "r²SCAN+U+rVV10 can choose the wrong magnetic order, or give one to a crystal that really has none."], "caution": "The crystal's structure or ground state is in some doubt; see the notes after the results.", "structure": {"cell": {"a": 8.589, "b": 12.796, "c": 9.336, "beta": 111.17}, "sites": [["Ag", "4a", 0, 0, 0], ["Ba", "4e", 0, 0.3402, 0.25], ["Cu", "4e", 0, 0.6615, 0.25], ["Br", "4e", 0, 0.0842, 0.25], ["Br", "8f", 0.1015, 0.2218, 0.6011], ["Br", "8f", 0.1757, 0.4498, 0.9534]], "relaxed_in": "r²SCAN+U+rVV10 (U = 3 eV on Cu)", "starting_structure": "a calculated one from the Alexandria database"}, "values": {"mean_charges_e": {"Ag": 0.61, "Ba": 1.6, "Cu": 0.63, "Br": -0.57}, "charges_of_unlike_sites_e": {"Br1": -0.47, "Br2": -0.63, "Br3": -0.56}, "mean_basin_volumes_Å3": {"Ag": 18.8, "Ba": 28.4, "Cu": 15.4, "Br": 35.3}}, "ground_state": {"method": "r²SCAN+U+rVV10", "program": "our DFT code", "energy_above_hull_meV_per_atom": 60, "magnetic_order": "antiferromagnetic", "kind_of_order_is_decided_in_this_method": false}, "notes_on_the_results": {"notes": ["The remaining notes are on the crystal's structure and ground state.", "The magnetic order is undecided, since the lowest states are too close to rank with confidence.", "The crystal comes out as a metal with its U, which suits insulators: a U favours moments, and an order of charges or orbitals that would open a gap can be missed."]}, "run_times": {"this_property": ["Our DFT code, r²SCAN+U+rVV10 single point with Bader charges (32 atoms, 96 k-points, spin-polarised): 8.1 min on 16 vCPUs (Intel Xeon)."]}}